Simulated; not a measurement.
{"formula": "C16H17N3O2", "space_group": "P-1", "property": "electric field gradients and quadrupole couplings", "method": {"name": "r²SCAN+rVV10", "program": "dft", "known_error": "In our tests on 74 crystals, 83 quadrupole couplings of various elements lay typically 10% from the measured ones, and within 25% four times in five, though small ones can be far off."}, "notes": ["The gradients are for atoms at rest. Vzz is the tensor's principal value of largest size. A coupling is the size of eQVzz/h, for the isotope's tabulated quadrupole moment Q (Stone, IAEA, INDC(NDS)-0833, 2021). A site's number counts its element's sites in the structure's order.", "Our tests had no ²H, and no ¹⁴N in a molecule. Where water or a CH₃, NH₃ or NH₄ group turns, a measured coupling is an average, and can be far smaller.", "The remaining notes are on the crystal's structure and ground state.", "In a crystal of molecules, the gap in r²SCAN+rVV10 was typically 35 to 45% narrower than by G₀W₀ in our tests."], "caution": "Some of these results are doubtful; see the notes after them.", "structure": {"cell": {"a": 8.328, "b": 8.852, "c": 10.249, "alpha": 74.11, "beta": 83.7, "gamma": 70.65}, "sites": [["C", "2i", 0.0263, 0.2748, 0.384], ["C", "2i", 0.0329, 0.7954, 0.4902], ["C", "2i", 0.045, 0.5563, 0.6727], ["C", "2i", 0.0607, 0.7077, 0.9903], ["C", "2i", 0.068, 0.7835, 0.0909], ["C", "2i", 0.1649, 0.7006, 0.4222], ["C", "2i", 0.1764, 0.4623, 0.605], ["C", "2i", 0.1855, 0.5599, 0.9822], ["C", "2i", 0.2013, 0.7105, 0.1813], ["C", "2i", 0.2415, 0.5313, 0.4794], ["C", "2i", 0.3012, 0.8905, 0.2734], ["C", "2i", 0.3172, 0.4869, 0.0742], ["C", "2i", 0.3068, 0.9175, 0.764], ["C", "2i", 0.3273, 0.5624, 0.1743], ["C", "2i", 0.3869, 0.4158, 0.4175], ["C", "2i", 0.4607, 0.4877, 0.2802], ["H", "2i", -0.0041, 0.4979, 0.7685], ["H", "2i", 0.0236, 0.0748, 0.5589], ["H", "2i", 0.0298, 0.103, 0.8997], ["H", "2i", 0.0437, 0.237, 0.0801], ["H", "2i", 0.1308, 0.1992, 0.3336], ["H", "2i", 0.1799, 0.5005, 0.9043], ["H", "2i", 0.1947, 0.8769, 0.7657], ["H", "2i", 0.2309, 0.3301, 0.6493], ["H", "2i", 0.3303, 0.9179, 0.0653], ["H", "2i", 0.3434, 0.3153, 0.4076], ["H", "2i", 0.333, 0.9416, 0.5592], ["H", "2i", 0.4136, 0.371, 0.0681], ["H", "2i", 0.4381, 1.0128, 0.137], ["H", "2i", 0.4353, 0.6108, 0.7494], ["H", "2i", 0.4898, 0.3561, 0.4906], ["H", "2i", 0.482, 0.9945, 0.6335], ["H", "2i", 0.4836, 0.4198, 0.7107], ["O", "2i", 0.3351, 0.9285, 0.3733], ["O", "2i", 0.3598, 0.9235, 0.8701], ["N", "2i", 0.2113, 0.7812, 0.2891], ["N", "2i", 0.3482, 0.9554, 0.1461], ["N", "2i", 0.3763, 0.9572, 0.6419]], "relaxed_in": "r²SCAN+rVV10", "starting_structure": "a measured one from the Crystallography Open Database"}, "values": {"sites": {"C1": {"Vzz_1e21_V_per_m2": 2.89, "asymmetry": 0.08}, "C2": {"Vzz_1e21_V_per_m2": 2.72, "asymmetry": 0.28}, "C3": {"Vzz_1e21_V_per_m2": 3.04, "asymmetry": 0.08}, "C4": {"Vzz_1e21_V_per_m2": 2.8, "asymmetry": 0.1}, "C5": {"Vzz_1e21_V_per_m2": 2.86, "asymmetry": 0.17}, "C6": {"Vzz_1e21_V_per_m2": -2.69, "asymmetry": 0.43}, "C7": {"Vzz_1e21_V_per_m2": 2.6, "asymmetry": 0.26}, "C8": {"Vzz_1e21_V_per_m2": 3.14, "asymmetry": 0.06}, "C9": {"Vzz_1e21_V_per_m2": -2.72, "asymmetry": 0.41}, "C10": {"Vzz_1e21_V_per_m2": 2.68, "asymmetry": 0.3}, "C11": {"Vzz_1e21_V_per_m2": 2.57, "asymmetry": 0.36}, "C12": {"Vzz_1e21_V_per_m2": 2.89, "asymmetry": 0.12}, "C13": {"Vzz_1e21_V_per_m2": 3.97, "asymmetry": 0.4}, "C14": {"Vzz_1e21_V_per_m2": 2.99, "asymmetry": 0.22}, "C15": {"Vzz_1e21_V_per_m2": 0.79, "asymmetry": 0.97}, "C16": {"Vzz_1e21_V_per_m2": -0.73, "asymmetry": 0.63}, "H1": {"Vzz_1e21_V_per_m2": 2.87, "asymmetry": 0.05, "isotope": "2H", "quadrupole_coupling_size_MHz": 0.198, "highest_NQR_line_MHz": 0.151}, "H2": {"Vzz_1e21_V_per_m2": 2.92, "asymmetry": 0.06, "isotope": "2H", "quadrupole_coupling_size_MHz": 0.202, "highest_NQR_line_MHz": 0.154}, "H3": {"Vzz_1e21_V_per_m2": 2.86, "asymmetry": 0.06, "isotope": "2H", "quadrupole_coupling_size_MHz": 0.197, "highest_NQR_line_MHz": 0.151}, "H4": {"Vzz_1e21_V_per_m2": 2.86, "asymmetry": 0.06, "isotope": "2H", "quadrupole_coupling_size_MHz": 0.197, "highest_NQR_line_MHz": 0.151}, "H5": {"Vzz_1e21_V_per_m2": 2.84, "asymmetry": 0.05, "isotope": "2H", "quadrupole_coupling_size_MHz": 0.196, "highest_NQR_line_MHz": 0.15}, "H6": {"Vzz_1e21_V_per_m2": 2.89, "asymmetry": 0.06, "isotope": "2H", "quadrupole_coupling_size_MHz": 0.2, "highest_NQR_line_MHz": 0.153}, "H7": {"Vzz_1e21_V_per_m2": 2.51, "asymmetry": 0.05, "isotope": "2H", "quadrupole_coupling_size_MHz": 0.173, "highest_NQR_line_MHz": 0.132}, "H8": {"Vzz_1e21_V_per_m2": 2.84, "asymmetry": 0.07, "isotope": "2H", "quadrupole_coupling_size_MHz": 0.196, "highest_NQR_line_MHz": 0.151}, "H9": {"Vzz_1e21_V_per_m2": 3.33, "asymmetry": 0.18, "isotope": "2H", "quadrupole_coupling_size_MHz": 0.23, "highest_NQR_line_MHz": 0.183}, "H10": {"Vzz_1e21_V_per_m2": 2.69, "asymmetry": 0.04, "isotope": "2H", "quadrupole_coupling_size_MHz": 0.186, "highest_NQR_line_MHz": 0.141}, "H11": {"Vzz_1e21_V_per_m2": 3.26, "asymmetry": 0.17, "isotope": "2H", "quadrupole_coupling_size_MHz": 0.225, "highest_NQR_line_MHz": 0.179}, "H12": {"Vzz_1e21_V_per_m2": 2.8, "asymmetry": 0.07, "isotope": "2H", "quadrupole_coupling_size_MHz": 0.194, "highest_NQR_line_MHz": 0.149}, "H13": {"Vzz_1e21_V_per_m2": 3.15, "asymmetry": 0.2, "isotope": "2H", "quadrupole_coupling_size_MHz": 0.217, "highest_NQR_line_MHz": 0.174}, "H14": {"Vzz_1e21_V_per_m2": 2.8, "asymmetry": 0.02, "isotope": "2H", "quadrupole_coupling_size_MHz": 0.193, "highest_NQR_line_MHz": 0.146}, "H15": {"Vzz_1e21_V_per_m2": 2.68, "asymmetry": 0.05, "isotope": "2H", "quadrupole_coupling_size_MHz": 0.185, "highest_NQR_line_MHz": 0.141}, "H16": {"Vzz_1e21_V_per_m2": 2.91, "asymmetry": 0.19, "isotope": "2H", "quadrupole_coupling_size_MHz": 0.201, "highest_NQR_line_MHz": 0.16}, "H17": {"Vzz_1e21_V_per_m2": 2.74, "asymmetry": 0.02, "isotope": "2H", "quadrupole_coupling_size_MHz": 0.189, "highest_NQR_line_MHz": 0.143}, "O1": {"Vzz_1e21_V_per_m2": -12.2, "asymmetry": 0.96, "isotope": "17O", "quadrupole_coupling_size_MHz": 7.57, "highest_NQR_line_MHz": 2.01}, "O2": {"Vzz_1e21_V_per_m2": -13.7, "asymmetry": 0.41, "isotope": "17O", "quadrupole_coupling_size_MHz": 8.45, "highest_NQR_line_MHz": 2.46}, "N1": {"Vzz_1e21_V_per_m2": -11.1, "asymmetry": 0.03, "Vzz_axis": "at 84° to its shortest bond (to C)", "isotope": "14N", "quadrupole_coupling_size_MHz": 5.47, "highest_NQR_line_MHz": 4.14}, "N2": {"Vzz_1e21_V_per_m2": -7.42, "asymmetry": 0.37, "Vzz_axis": "at 83° to the line to its nearest atom, an H", "isotope": "14N", "quadrupole_coupling_size_MHz": 3.67, "highest_NQR_line_MHz": 3.09}, "N3": {"Vzz_1e21_V_per_m2": -5.59, "asymmetry": 0.28, "Vzz_axis": "at 89° to the line to its nearest atom, an H", "isotope": "14N", "quadrupole_coupling_size_MHz": 2.77, "highest_NQR_line_MHz": 2.27}}}, "ground_state": {"method": "r²SCAN+rVV10", "program": "dft", "energy_above_hull_meV_per_atom": 144, "magnetic_order": "none"}, "notes_on_the_results": {"notes": ["By Löwdin's projections, N1's p orbital along the axis of Vzz holds 1.66 electrons, and the two across it 1.17 each on average; N2's p orbital along the axis of Vzz holds 1.69 electrons, and the two across it 1.29 each on average; N3's p orbital along the axis of Vzz holds 1.60 electrons, and the two across it 1.30 each on average. These counts move charge from anions to cations, so they compare only between sites with like neighbours, and to about 0.03 electron. In our tests such counts followed large changes of a gradient, but not always those of about 10%.", "Where the asymmetry is near 1, Vzz's sign and axis say little."]}, "run_times": {"this_property": ["r²SCAN+rVV10 single point with electric field gradients (76 atoms, 75 k-points): 83 s on 16 vCPUs (Intel Xeon).", "r²SCAN+rVV10 single point (76 atoms, 75 k-points): 57 s on 16 vCPUs (AMD EPYC).", "Together these used 37 vCPU-minutes."]}}